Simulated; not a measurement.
{"fragment": "Al(CH3CH(CH2)CH3)3", "formula": "AlC12H27", "covered_by": "Ni*, 36 in the cell, or 21.9 a nm²", "abbreviations": {"CH3CH(CH2)CH3": "isobutyl, C4H9"}, "face": "NiAl(110)", "about": "Part of a network of reactions for the thermal atomic layer deposition of NiAl on itself. The slab was cut from the crystal at rev-vdW-DF2's lattice (a = 2.881 Å), and is 6.2 Å thick, with its lowest 50% of atoms held and Al and Ni outermost. In rev-vdW-DF2 it had the lowest surface energy of 8 endings of 5 low-index faces that aren't polar, each in its smallest cell, at chemical potentials midway between those of the film's equilibria with its two neighbouring solids. In rev-vdW-DF2's tests of this slab with Cl, CO and an adatom, a finer k-mesh than the energies' moved an energy of adsorption by up to 0.02 eV (1.2%), a wider cell (where the site was the same) by 0.01 eV (1.1%), and more held layers by 0.04 eV (2.9%), where the percentages are of those energies' mean size.", "method": "Plane-wave PAW DFT in our DFT code. rev-vdW-DF2 made the structures and vibrations, from starts that learned potentials proposed, and r²SCAN+rVV10, optB88-vdW and RPBE are single points on those structures. optB88-vdW is close kin to rev-vdW-DF2, so their agreement shows little. RPBE has no dispersion, so it binds large fragments too weakly, to the slab and to each other. A star marks what is adsorbed. Energies are electronic, with no zero-point energy unless they say so. PET-MAD ran with D3 dispersion. The slab is Al56Ni56, with its lowest 56 atoms held, in a cell of 1.64 nm² by 27.5 Å, with a dipole correction. Its k-mesh is 2×2 shifted for structures and 3×3 for energies, which are extrapolated from a Gaussian smearing of 0.2 eV. Each energy had a search for lower electronic states. rev-vdW-DF2's also tested for a magnet, and the other methods have spin only where it found one. In a bond or a structure the slab's atoms are marked (s) and the layer's (l), and z is from the slab's highest atom under the layer alone. Atoms count as bonded within 1.22 times the sum of their covalent radii plus 0.1 Å, and hollows of different stacking aren't told apart. The layer serves as the surface. Its atoms stay near their places in the lowest arrangement found in which all touch the slab, and none of the slab's moves by over about 1.8 Å. Each energy is taken against that layer alone. Whatever the equation names is added to the whole layer. Whether such a layer would form, or last at a process's temperature, isn't tested here.", "the_layer_alone_in_rev-vdW-DF2": {"copies_by_their_bonds": {"Ni to 2 Al and 1 Ni": 16, "Ni to 2 Al and 2 Ni": 6, "Ni to 1 Al": 6, "Ni to 1 Al and 2 Ni": 4, "Ni to 1 Ni": 4}, "contacts_of_bonding_length_between_copies": {"Ni–Ni": 108}}, "known_errors": ["Against 9 binding energies of H, O and small molecules on Ru, Rh and Ir, derived from measurements, the mean absolute error was 0.33 eV (29% of the mean size) in rev-vdW-DF2, 0.49 (43%) in r²SCAN+rVV10, 0.33 (29%) in optB88-vdW and 0.29 (25%) in RPBE. In rev-vdW-DF2, all of them were too strong. RPBE's error is mostly that of NH₃ and two alkanes, which it binds too weakly or not at all. In rev-vdW-DF2, 7 differences between them of over 0.2 eV (0.61 on average) were 25% off, and 100% had the right sign. So rev-vdW-DF2 missed our pass mark (0.2 eV and 25%, with differences under 50% off and 85% right in sign). Trends between faces are barely tested. No measured case had a halogen, a precursor or a large ligand, or was on Mo or a compound.", "In all 26 whole reactions that were checked against tabulated enthalpies (of metal halides, carbonyls and RuO₄), all four methods put the way from the gaseous precursor to the film too far uphill, by a mean 1.6 to 1.9 eV a molecule (47% to 57% of the mean size). Their spread doesn't show this error, and how it's shared among the steps is unknown.", "That check is of clean faces. Among spectators only two values were checked, water's binding among O on Ru and CO's barrier to burning among O on Rh (with 0.44 of a layer, against the measured 0.5), and the mean absolute error was 0.18 eV (20% of the mean size) in rev-vdW-DF2, 0.33 (37%) in r²SCAN+rVV10, 0.18 (21%) in optB88-vdW and 0.27 (30%) in RPBE. These are too few for a pass.", "A lower arrangement may exist. A fragment that is no step's reactant has seldom had such a start.", "Of 161 random states and tops on covered faces, a search twice as long from another seed found one lower by over 0.1 eV for 29 (18%), by 1.12 eV at most, and only a higher one for 25. It found one for 1 of the 2 that had none.", "In 14 random cases with no spin in the narrower cells, VASP's r²SCAN+rVV10 gave the saddles' heights over their two ends within 0.008 eV of this program's on average (1.0% of their mean size), and 0.04 eV at worst."], "search": "The learned potential PET-MAD relaxed 112 starts, and then 96 changes to the lowest. The starts brought the free molecule down onto the layer, and as that could bond its centre to the surface, 72 more were docked. Another learned potential relaxed the lowest again, with more starts. DFT relaxed 4 of the proposed structures.", "outcome": "No minimum was found in which it and the layer both stay whole. In rev-vdW-DF2 the lowest of the starts that broke gave Al(CH3CH(CH2)CH3)2* + CH3CH(CH2)CH3*.", "run_times": ["a search for a fragment's layers with the learned potential PET-MAD (151 atoms): 4,336 s on 16 vCPUs (AMD EPYC).", "anneals by molecular dynamics, and relaxations with a learned potential, and not DFT (148 atoms): 65 s on one shared H100.", "relaxations with a learned potential, and not DFT, 2 runs (148 to 188 atoms): 2 to 76 s each on one shared H100.", "rev-vdW-DF2 relaxation of a slab in our DFT code, 8 runs (148 to 188 atoms): 333 to 9,924 s each on 16 vCPUs (AMD EPYC, Intel Xeon).", "rev-vdW-DF2 single point on a slab in our DFT code, with a search for lower electronic states, 2 runs (148 atoms): 835 to 1,083 s each on 32 vCPUs (AMD EPYC).", "a search for a fragment's poses with the learned potential PET-MAD (188 atoms): 4,367 s on 16 vCPUs (AMD EPYC).", "r²SCAN+rVV10 single point on a slab in our DFT code, with a search for lower electronic states (148 atoms): 904 s on 32 vCPUs (AMD EPYC).", "optB88-vdW single point on a slab in our DFT code, with a search for lower electronic states (148 atoms): 424 s on 32 vCPUs (AMD EPYC).", "RPBE single point on a slab in our DFT code, with a search for lower electronic states (148 atoms): 312 s on 32 vCPUs (AMD EPYC).", "rev-vdW-DF2 single point on a slab in our DFT code, with a search for lower electronic states (148 atoms): 471 s on 16 vCPUs (AMD EPYC)."]}